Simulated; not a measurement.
{"formula": "TmCo6Ge6", "space_group": "P6/mmm", "property": "electric field gradients and quadrupole couplings", "method": {"name": "r²SCAN", "program": "our DFT code", "known_error": "In our tests on 74 crystals, none a known magnet or with a U, 83 quadrupole couplings lay typically 10% from the measured ones, but small ones can be far off, and in four salts with nearly degenerate d orbitals Fe's Mössbauer splittings were mostly 1.6 to 3 times too large."}, "notes": ["The gradients are for atoms at rest. Vzz is the tensor's principal value of largest size. A coupling is the size of eQVzz/h, for the isotope's tabulated quadrupole moment Q (Stone, IAEA, INDC(NDS)-0833, 2021). A site's number counts its element's sites in the structure's order.", "In our tests on five metals of lanthanides with 4f in the core, each relaxed in both codes, our DFT code's and VASP's gradients at atoms other than the lanthanide and Pt differed by up to a quarter, and small ones and their asymmetries by more.", "Any hyperfine field from the 4f moments of Tm is left out.", "The remaining notes are on the crystal's structure and ground state.", "Tm is calculated as trivalent, with its 4f electrons held in the core, so their moment and levels are left out. Its PAW file is pslibrary's, regenerated with an added f projector that was set by agreement with VASP.", "r²SCAN puts the magnetic metals Cr, Fe and Co too low in energy beside many of their compounds, so one that has been made can seem unstable, most of all where that element is among its competing phases.", "A non-collinear magnetic order, of which none was calculated, may be lower.", "r²SCAN can give a metal moments that are too large, or that the real one lacks, and can choose the wrong order."], "caution": "Some of these results are doubtful; see the notes after them.", "structure": {"cell": {"a": 5.049, "c": 7.758}, "sites": [["Tm", "1a", 0, 0, 0], ["Co", "6i", 0.5, 0, 0.2505], ["Ge", "2c", "1/3", "2/3", 0], ["Ge", "2d", "1/3", "2/3", 0.5], ["Ge", "2e", 0, 0, 0.3444]], "relaxed_in": "r²SCAN", "starting_structure": "a calculated one from the Materials Project"}, "values": {"sites": {"Tm": {"Vzz_1e21_V_per_m2": null}, "Co": {"Vzz_1e21_V_per_m2": -1.99, "asymmetry": 0.33, "Vzz_axis": "at right angles to c", "isotope": "59Co", "quadrupole_coupling_size_MHz": 20.2, "highest_NQR_line_MHz": 4.27}, "Ge1": {"Vzz_1e21_V_per_m2": -10.1, "asymmetry": 0.13, "isotope": "73Ge", "quadrupole_coupling_size_MHz": 48.1, "highest_NQR_line_MHz": 8.0}, "Ge2": {"Vzz_1e21_V_per_m2": -15.1, "asymmetry": 0.08, "isotope": "73Ge", "quadrupole_coupling_size_MHz": 71.6, "highest_NQR_line_MHz": 11.9}, "Ge3": {"Vzz_1e21_V_per_m2": -10.4, "asymmetry": 0.03, "isotope": "73Ge", "quadrupole_coupling_size_MHz": 49.2, "highest_NQR_line_MHz": 8.21}}}, "ground_state": {"method": "r²SCAN", "program": "our DFT code", "energy_above_hull_meV_per_atom": 62, "magnetic_order_without_4f_moments": "antiferromagnetic"}, "notes_on_the_results": {"notes": ["In 10²¹ V/m², Vzz comes out as −7.51 (asymmetry 0.00) at Tm. That isn't given as a value, since the 4f electrons are frozen as a round shell, which leaves out their own gradient.", "By Löwdin's projections, Co's d orbitals hold 7.98 electrons, and dxy + dx²−y² − (dxz + dyz)/2 − dz² is +0.04, with z along the axis of Vzz. These counts move charge from anions to cations, so they compare only between sites with like neighbours, and to about 0.03 electron. A positive imbalance makes Vzz more positive, but uneven p orbitals, which aren't counted, often outweigh it.", "At Ge1, Ge2 and Ge3, a coarser mesh of k-points may change the gradient by up to a quarter, or by 0.04 × 10²¹ V/m² where it is small.", "The gradients are those of the magnetic state, whose order, uneven filling of the orbitals or slight distortion can give a site a gradient or an asymmetry that the structure's symmetry forbids. Where it makes a site's atoms differ, the largest is given. Vzz runs from −1.99 to −1.78 at Co. An NQR line leaves out the hyperfine field of that order, which would split it."]}, "run_times": {"this_property": ["Our DFT code, r²SCAN single point with electric field gradients, 2 runs (13 atoms, spin-polarised): 2.4 min (600 k-points) and 3.6 min (1,080 k-points) on 16 vCPUs (AMD EPYC).", "Our DFT code, r²SCAN single point (13 atoms, 600 k-points, spin-polarised): 3.1 min on 16 vCPUs (AMD EPYC).", "Together these used 2.4 vCPU-hours."]}}